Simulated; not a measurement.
{"formula": "Sc2In4O9", "space_group": "P-3c1", "property": "electric field gradients and quadrupole couplings", "method": {"name": "r²SCAN", "program": "dft", "known_error": "In our tests on 74 crystals, 83 quadrupole couplings of various elements lay typically 10% from the measured ones, and within 25% four times in five, though small ones can be far off."}, "notes": ["The gradients are for atoms at rest. Vzz is the tensor's principal value of largest size. A coupling is the size of eQVzz/h, for the isotope's tabulated quadrupole moment Q (Stone, IAEA, INDC(NDS)-0833, 2021). A site's number counts its element's sites in the structure's order.", "Spin–orbit coupling is left out, which can move the gradients at and beside In. In our tests it moved some heavy elements' by next to nothing, and Bi's in Bi₂Se₃ by over half.", "The remaining notes are on the crystal's structure and ground state.", "The gap in r²SCAN is typically 20 to 30% too narrow, by our tests."], "values": {"sites": {"Sc": {"Vzz_1e21_V_per_m2": 1.43, "asymmetry": 0.0, "isotope": "45Sc", "quadrupole_coupling_size_MHz": 7.61, "highest_NQR_line_MHz": 1.63}, "In1": {"Vzz_1e21_V_per_m2": 4.33, "asymmetry": 0.0, "Vzz_axis": "along c", "isotope": "115In", "quadrupole_coupling_size_MHz": 80.8, "highest_NQR_line_MHz": 13.5}, "In2": {"Vzz_1e21_V_per_m2": 4.64, "asymmetry": 0.0, "Vzz_axis": "along c", "isotope": "115In", "quadrupole_coupling_size_MHz": 86.7, "highest_NQR_line_MHz": 14.5}, "O1": {"Vzz_1e21_V_per_m2": -4.91, "asymmetry": 0.7, "isotope": "17O", "quadrupole_coupling_size_MHz": 3.04, "highest_NQR_line_MHz": 0.844}, "O2": {"Vzz_1e21_V_per_m2": 3.94, "asymmetry": 0.78, "isotope": "17O", "quadrupole_coupling_size_MHz": 2.44, "highest_NQR_line_MHz": 0.669}}}, "structure": {"cell": {"a": 5.441, "c": 14.524}, "sites": [["Sc", "4c", 0, 0, 0.1448], ["In", "4d", "1/3", "2/3", 0.0233], ["In", "4d", "1/3", "2/3", 0.3096], ["O", "6f", 0.2903, 0, 0.25], ["O", "12g", 0.0359, 0.3604, 0.9161]], "relaxed_in": "r²SCAN", "starting_structure": "a calculated one from the Alexandria database"}, "ground_state": {"method": "r²SCAN", "program": "dft", "energy_above_hull_meV_per_atom": 41, "magnetic_order": "none"}, "notes_on_the_results": {"notes": ["By Löwdin's projections, In1's p orbital along the axis of Vzz holds 0.38 electrons, and the two across it 0.40 each on average; In2's p orbital along the axis of Vzz holds 0.38 electrons, and the two across it 0.41 each on average. These counts move charge from anions to cations, so they compare only between sites with like neighbours, and to about 0.03 electron. In our tests an imbalance of under 0.2 electron followed the gradient poorly."]}, "run_times": {"this_property": ["r²SCAN single point with electric field gradients (30 atoms, 144 k-points): 6 s on 16 vCPUs (AMD EPYC).", "r²SCAN single point (30 atoms, 144 k-points): 11 s on 16 vCPUs (AMD EPYC).", "Together these used 4.5 vCPU-minutes."]}}